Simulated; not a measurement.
{"material": "Pt(111) on Pt₂Si(100) (ThH₂ structure)", "family": "metal films on silicides and a germanide", "design": {"metal": "Pt(111)", "substrate": "Pt2Si(100)"}, "interface": "Pt(111) on Pt₂Si(100) (ThH₂ structure)", "metal_structure": "fcc", "model": "A clean film on a clean face, at 0 K. It is strained to a common cell with at least six of its atoms to a layer, and never to a smaller one or a multiple of that, even where the two lattices match, so it usually meets the face at many different sites. The work of adhesion is the work to part them, or twice the metal's surface energy if that is less. The contact angle follows from it by the Young–Dupré equation.", "method": "r²SCAN+rVV10 with PAW at 450 eV, in the DFT code. The learned potential PET-MAD searched for the face's reconstruction and the film's placing, and DFT relaxed the lowest that it found, with the ceramic's lower half held and the film's outer layers rigid. There is no dipole correction. Each material's crystal and surface energy, and an insulator's band edges, were calculated once beforehand, and aren't among this design's timed runs.", "check_against_measurements": {"summary": "No measurement of wetting was found for these crystals, so the values are unchecked. On insulating oxides and halides, the same method's changes were 0.73 J/m² off, against 0.84 for predicting none.", "properties": {}}, "work_of_adhesion_J_per_m2": 3.54, "work_to_part_J_per_m2": 3.54, "work_to_part_before_sides_relax_J_per_m2": 3.75, "work_to_part_by_PET_MAD_J_per_m2": 2.79, "given_back_as_sides_relax_J_per_m2": {"film": 0.09, "ceramic": 0.11}, "contact_angle_degrees": 47, "metal_surface_energy_J_per_m2": 2.1, "ceramic_surface_energy_mean_of_both_faces_J_per_m2": 2.01, "first_layer_above_highest_ceramic_atom_angstrom": 2.1, "first_layer_to_nearest_ceramic_atom": {"Pt–Pt": {"least_angstrom": 2.66, "mean_angstrom": 2.71, "film_atoms": 11, "film_atoms_near_the_least": 11, "near_means_within_angstrom": 0.35}, "Pt–Si": {"least_angstrom": 2.42, "mean_angstrom": 2.92, "film_atoms": 11, "film_atoms_near_the_least": 6, "near_means_within_angstrom": 0.35}}, "in_the_top_angstrom_of_a_cell_of_the_bare_face": "1 Si and 2 Pt", "area_angstrom2": 70.0, "film_principal_strains": [-0.0146, -0.0318], "angle_as_laid_between_film_shortest_in_plane_bond_and_face_shortest_repeat_degrees": 23.3, "k_mesh": [4, 3, 1], "crystals": ["Pt₂Si is indexed in I4/mmm, with a = 3.935 Å, c = 5.933 Å, as DFT relaxed it. It started from the Crystallography Open Database's entry 1539010, which PET-MAD relaxed first."], "structure_relaxed_by_PET_MAD": {"cell_angstrom": [[3.935, 5.933, 0.0], [-7.869, 5.933, 0.0], [0.0, 0.0, 28.297]], "elements": ["Pt", "Pt", "Pt", "Pt", "Pt", "Pt", "Si", "Si", "Si", "Pt", "Pt", "Pt", "Pt", "Pt", "Pt", "Si", "Si", "Si", "Pt", "Pt", "Pt", "Pt", "Pt", "Pt", "Si", "Si", "Si", "Pt", "Pt", "Pt", "Pt", "Pt", "Pt", "Si", "Si", "Si", "Pt", "Pt", "Pt", "Pt", "Pt", "Pt", "Si", "Si", "Si", "Pt", "Pt", "Pt", "Pt", "Pt", "Pt", "Pt", "Pt", "Pt", "Pt", "Pt", "Pt", "Pt", "Pt", "Pt", "Pt", "Pt", "Pt", "Pt", "Pt", "Pt", "Pt", "Pt", "Pt", "Pt", "Pt", "Pt", "Pt", "Pt", "Pt", "Pt", "Pt", "Pt", "Pt", "Pt", "Pt", "Pt", "Pt", "Pt", "Pt", "Pt", "Pt", "Pt", "Pt"], "positions_angstrom": [[-5.905, 4.548, 5.615], [1.964, 4.548, 5.615], [-1.97, 4.548, 5.615], [-1.97, 7.312, 5.616], [-5.905, 7.312, 5.616], [1.964, 7.312, 5.616], [-3.938, 5.931, 5.5], [3.931, 5.931, 5.5], [-0.003, 5.931, 5.5], [-3.936, 7.428, 7.544], [-0.002, 1.495, 7.544], [-0.002, 7.428, 7.544], [-3.936, 10.369, 7.544], [-0.002, 4.436, 7.544], [-3.936, 4.436, 7.544], [-1.969, 8.898, 7.466], [1.966, 2.966, 7.466], [-1.969, 2.966, 7.466], [-5.902, 4.45, 9.503], [1.967, 4.45, 9.503], [-1.967, 4.45, 9.503], [-1.967, 7.416, 9.503], [-5.902, 7.416, 9.503], [-1.967, 1.483, 9.503], [-3.935, 5.933, 9.503], [0.0, 0.0, 9.503], [-0.0, 5.933, 9.503], [-3.934, 7.401, 11.454], [0.002, 1.451, 11.494], [0.002, 7.406, 11.494], [-3.936, 10.376, 11.45], [0.005, 4.464, 11.487], [-3.938, 4.475, 11.501], [-1.959, 8.907, 11.503], [1.959, 2.945, 11.504], [-1.962, 2.971, 11.516], [-5.949, 4.448, 13.459], [1.992, 4.41, 13.409], [-1.925, 4.437, 13.452], [-1.994, 7.452, 13.416], [-5.867, 7.382, 13.449], [1.95, 7.453, 13.456], [-3.921, 5.898, 13.606], [3.916, 5.933, 13.587], [0.02, 5.943, 13.65], [0.9, 8.052, 15.842], [0.524, 10.705, 15.72], [-1.956, 11.821, 15.865], [3.426, 6.972, 15.717], [2.718, 12.33, 15.784], [0.163, 13.438, 15.511], [-2.316, 14.564, 15.826], [3.048, 9.619, 15.821], [-1.589, 9.069, 15.812], [-0.148, 16.117, 15.493], [5.175, 11.278, 15.811], [1.855, 6.784, 18.198], [1.473, 9.506, 18.208], [-1.02, 10.574, 18.17], [-3.525, 11.651, 18.163], [3.624, 11.122, 18.199], [1.117, 12.212, 18.149], [-1.362, 13.271, 18.157], [3.988, 8.419, 18.175], [3.26, 13.814, 18.187], [0.748, 14.897, 18.098], [-1.716, 15.962, 18.157], [2.806, 5.546, 20.531], [2.448, 8.243, 20.531], [-0.056, 9.321, 20.531], [-2.56, 10.4, 20.531], [4.594, 9.861, 20.531], [2.09, 10.94, 20.531], [-0.413, 12.018, 20.531], [-2.917, 13.097, 20.531], [4.237, 12.558, 20.531], [1.733, 13.636, 20.531], [-0.771, 14.715, 20.531], [0.898, 8.063, 22.797], [0.54, 10.76, 22.797], [-1.963, 11.838, 22.797], [3.402, 6.984, 22.797], [2.687, 12.378, 22.797], [0.183, 13.456, 22.797], [-2.321, 14.535, 22.797], [3.044, 9.681, 22.797], [-1.606, 9.142, 22.797], [-0.175, 16.153, 22.797], [5.19, 11.299, 22.797]]}, "structure_relaxed_by_DFT": {"cell_angstrom": [[3.935, 5.933, 0.0], [-7.869, 5.933, 0.0], [0.0, 0.0, 28.297]], "elements": ["Pt", "Pt", "Pt", "Pt", "Pt", "Pt", "Si", "Si", "Si", "Pt", "Pt", "Pt", "Pt", "Pt", "Pt", "Si", "Si", "Si", "Pt", "Pt", "Pt", "Pt", "Pt", "Pt", "Si", "Si", "Si", "Pt", "Pt", "Pt", "Pt", "Pt", "Pt", "Si", "Si", "Si", "Pt", "Pt", "Pt", "Pt", "Pt", "Pt", "Si", "Si", "Si", "Pt", "Pt", "Pt", "Pt", "Pt", "Pt", "Pt", "Pt", "Pt", "Pt", "Pt", "Pt", "Pt", "Pt", "Pt", "Pt", "Pt", "Pt", "Pt", "Pt", "Pt", "Pt", "Pt", "Pt", "Pt", "Pt", "Pt", "Pt", "Pt", "Pt", "Pt", "Pt", "Pt", "Pt", "Pt", "Pt", "Pt", "Pt", "Pt", "Pt", "Pt", "Pt", "Pt", "Pt"], "positions_angstrom": [[-5.905, 4.548, 5.615], [1.964, 4.548, 5.615], [-1.97, 4.548, 5.615], [-1.97, 7.312, 5.616], [-5.905, 7.312, 5.616], [1.964, 7.312, 5.616], [-3.938, 5.931, 5.5], [3.931, 5.931, 5.5], [-0.003, 5.931, 5.5], [-3.936, 7.428, 7.544], [-0.002, 1.495, 7.544], [-0.002, 7.428, 7.544], [-3.936, 10.369, 7.544], [-0.002, 4.436, 7.544], [-3.936, 4.436, 7.544], [-1.969, 8.898, 7.466], [1.966, 2.966, 7.466], [-1.969, 2.966, 7.466], [-5.902, 4.45, 9.503], [1.967, 4.45, 9.503], [-1.967, 4.45, 9.503], [-1.967, 7.416, 9.503], [-5.902, 7.416, 9.503], [-1.967, 1.483, 9.503], [-3.935, 5.933, 9.503], [0.0, 0.0, 9.503], [0.0, 5.933, 9.503], [-3.933, 7.401, 11.454], [-0.003, 1.461, 11.482], [0.001, 7.408, 11.48], [-3.936, 10.38, 11.443], [0.01, 4.461, 11.476], [-3.929, 4.474, 11.496], [-1.958, 8.912, 11.479], [1.963, 2.937, 11.48], [-1.965, 2.977, 11.5], [-5.936, 4.462, 13.433], [1.998, 4.378, 13.385], [-1.901, 4.466, 13.424], [-1.993, 7.463, 13.39], [-5.878, 7.356, 13.43], [1.939, 7.44, 13.416], [-3.917, 5.908, 13.561], [3.906, 5.925, 13.511], [0.03, 5.943, 13.591], [0.924, 8.098, 15.783], [0.554, 10.759, 15.666], [-1.93, 11.854, 15.833], [3.46, 7.005, 15.627], [2.748, 12.365, 15.73], [0.182, 13.474, 15.484], [-2.292, 14.598, 15.771], [3.093, 9.661, 15.763], [-1.546, 9.108, 15.752], [-0.116, 16.158, 15.446], [5.207, 11.333, 15.747], [1.85, 6.801, 18.084], [1.471, 9.511, 18.088], [-1.024, 10.57, 18.081], [-3.535, 11.652, 18.057], [3.623, 11.126, 18.102], [1.107, 12.214, 18.04], [-1.371, 13.282, 18.072], [3.983, 8.42, 18.083], [3.254, 13.814, 18.091], [0.733, 14.9, 17.975], [-1.725, 15.979, 18.06], [2.783, 5.533, 20.396], [2.425, 8.23, 20.396], [-0.078, 9.309, 20.396], [-2.582, 10.388, 20.396], [4.571, 9.848, 20.396], [2.068, 10.927, 20.396], [-0.436, 12.006, 20.396], [-2.94, 13.084, 20.396], [4.214, 12.545, 20.396], [1.71, 13.624, 20.396], [-0.794, 14.702, 20.396], [0.875, 8.05, 22.662], [0.518, 10.747, 22.662], [-1.986, 11.826, 22.662], [3.379, 6.972, 22.662], [2.664, 12.365, 22.662], [0.16, 13.444, 22.662], [-2.344, 14.523, 22.662], [3.021, 9.668, 22.662], [-1.628, 9.129, 22.662], [-0.198, 16.141, 22.662], [5.168, 11.286, 22.662]]}, "run_times": ["search of a film's placings with PET-MAD (89 atoms): 50 s on 16 vCPUs (AMD EPYC).", "r²SCAN+rVV10 relaxation of a slab, 5 runs (44 to 89 atoms): 31 to 492 s each on 16 vCPUs (AMD EPYC, Intel Xeon)."]}